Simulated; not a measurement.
{"formula": "PtP2", "space_group": "Pa-3", "property": "point defect", "of": {"defect": "Se on P's site"}, "method": {"name": "HSE06 supercell at one k-point, with the atoms held where r²SCAN left them after a search in PBEsol, and corrected for its size", "program": "VASP 6.6.1, with our DFT code for the band gap and the permittivities, our DFT code for the step to the valence-band top, and pydefect 0.10.1 for the correction", "known_error": "Twenty donors' levels were 0.13 eV from measured ones on average, but the eight deeper than 0.1 eV were 0.3 off and the worst 1.2. Any check of this hybrid's levels against measurement, here or in the notes, used r²SCAN's step from the supercell's highest filled level to the valence-band top. None was repeated with the hybrid's own step, which is used here. That step is calculated in our DFT code, and is taken to be the same in VASP."}, "notes": ["Charges from +1 to −1 were calculated, in a supercell of 48 atoms whose images lie 9.9 Å apart. There, at one mean-value k-point, away from Γ, VASP relaxed eleven defect structures with PBEsol, and then, with r²SCAN, the best at each charge that the defect held. A relaxation stops, often at its first step in the second functional, once it is predicted to gain under 4 meV more in the first or 8 meV in the second, and that gain is counted. One that runs out of steps may have up to 50 meV left. The size correction (after Kumagai and Oba) uses a static permittivity of 19.9.", "Only the nearest neighbours are listed, so longer bonds may be left out.", "The remaining notes are on the crystal's structure and ground state.", "The gap in r²SCAN is typically 20 to 30% too narrow, by our tests."], "caution": "Some of these results are doubtful; see the notes after them.", "structure": {"cell": {"a": 5.725}, "sites": [["Pt", "4a", 0, 0, 0], ["P", "8c", 0.39, 0.39, 0.39]], "relaxed_in": "r²SCAN", "starting_structure": "a measured one from the Crystallography Open Database"}, "values": {"host_band_gap_eV": 1.68, "stable_charges": [1, 0], "further_charges_may_be_stable": true, "transition_levels": [{"charges": "+1/0", "above_valence_band_eV": null, "below_conduction_band_eV": null}]}, "ground_state": {"method": "r²SCAN", "program": "our DFT code", "energy_above_hull_meV_per_atom": 0, "magnetic_order": "none"}, "notes_on_the_results": {"notes": ["VASP then ran HSE06 on three of the defect's structures and on the perfect cell, with the atoms held. Those are the states that were stable in r²SCAN or might become so, and the hybrid hasn't tested any other charge. The valence-band top is the perfect cell's highest level, moved by HSE06's own step from its k-point to the true top, and the gap of 1.7 eV is HSE06's by our DFT code. These values leave out spin–orbit coupling, which hardly changes the ground state's gap. The step from the perfect cell's highest filled level to the valence-band top is 0.64 eV, by two HSE06 runs in our DFT code on r²SCAN's structures: the perfect supercell at its one k-point, and the crystal's own cell on a k-mesh. Having only one k-point shifts that level, usually downwards through the exact exchange, and counting the step from it cancels that error.", "A carrier is widely spread in the hybrid. In so small a cell its exchange with itself and the size correction then make its level too deep, so that isn't settled.", "A charge of −1 isn't counted, since its last carriers are probably the band's own, which only so small a cell holds near the defect.", "As the Fermi level rises through the gap, the defect's charge seems to go from +1 to 0, then −1. (+1/0) isn't settled, and came out 1.41 eV above the valence-band top and 0.27 eV below the conduction-band bottom. (0/−1) isn't settled, and came out 1.61 eV above the valence-band top and 0.07 eV below the conduction-band bottom.", "Counting from the valence-band top, the study from r²SCAN's energies, in the same gap, has (+1/0) at 1.55 eV.", "At a charge of +1, it has 1 P at 2.28 Å and 3 Pt at 2.47 Å, where P had 1 P at 2.18 Å and 3 Pt at 2.40 Å. At a charge of 0, with one unpaired electron and 36% of the atoms' spin on three Pt, it has 1 P at 2.29 Å and 3 Pt at 2.49 Å, where P had 1 P at 2.18 Å and 3 Pt at 2.40 Å. At a charge of −1, it has 1 P at 2.36 Å and 3 Pt at 2.49 Å, where P had 1 P at 2.18 Å and 3 Pt at 2.40 Å.", "At a charge of 0 and −1 a carrier has a wide orbital, which in so small a cell gains up to 0.17 eV too much by exchange with itself, so it may be bound that much less.", "This method has missed carriers that trap themselves on low-spin Co in its oxides, so it may miss one on Pt here, and a level near a band edge may in truth be deeper. At a charge of −1 the extra electrons spread widely from each of the search's usual starting structures that settled in PBEsol, whose conduction band lies too low. A DX centre isn't ruled out.", "The remaining notes are on the crystal's structure and ground state.", "Learned potentials relaxed some other structures of this formula and put them higher, and DFT didn't calculate them, so one may still be lower."]}, "run_times": {"this_property": ["Our DFT code, r²SCAN single point (12 atoms, 54 k-points): 6 s on 4 vCPUs (AMD EPYC).", "Our DFT code, HSE06 single point with band energies (12 atoms, 5×5×5 k-mesh, bands at 4 k-points): 63 s on 16 vCPUs (AMD EPYC).", "Our DFT code, r²SCAN single point with band energies (12 atoms, 5×5×5 k-mesh, bands at 4 k-points): 5 s on 4 vCPUs (AMD EPYC).", "Our DFT code, r²SCAN DFPT Γ-point phonons, permittivity and Born charges with their ground state (12 atoms, 5×5×5 k-mesh, 8×8×8 k-mesh for the density and further k-points of its own for the field's response): 48 s on 16 vCPUs (AMD EPYC).", "pydefect, finite-size charge corrections, 12 runs: 2 to 3 s each on 4 vCPUs, summing to 27 s.", "Our DFT code, HSE06 single point of the perfect supercell for the step to the valence-band top (48 atoms, 1 k-point): 20 s on 16 vCPUs (Intel Xeon).", "Our DFT code, HSE06 single point with band edges for the step to the valence-band top (12 atoms, 125 k-points): 25 s on 16 vCPUs (Intel Xeon).", "Its runs, timed or not, include those on the perfect crystal, and the semilocal search for the defect's structures."]}}